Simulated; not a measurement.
{"formula": "ScInSn2", "space_group": "P4/mmm", "property": "Mössbauer parameters", "of": {"nucleus": "119Sn"}, "method": {"name": "r²SCAN", "program": "dft", "known_error": "In our tests its isomer shifts missed 27 measured ones by 0.12 mm/s on average, and its splittings were typically a quarter off, and too large for tin(II)."}, "notes": ["The parameters are for atoms at rest. Velocities are for the γ ray of 23.87 keV. The splitting has the sign of eQVzz, for the excited level's tabulated quadrupole moment Q of −132 mb (Stone, IAEA, INDC(NDS)-0833, 2021).", "The isomer shift is against CaSnO₃ or SnO₂, from the density at the nucleus by a straight line that is fitted to the measured shifts of 27 sites. How well it ranks similar crystals hasn't been tested.", "Spin–orbit coupling is left out, which can move the gradients at and beside In and Sn. In our tests it moved some heavy elements' by next to nothing, and Bi's in Bi₂Se₃ by over half.", "The remaining notes are on the crystal's structure and ground state.", "r²SCAN puts grey tin, the reference for Sn, about 0.1 eV per atom too far below white tin, the metal (against the real difference in Mehl et al., arXiv:2010.07168). So a metal's formation energy can be about 0.1 eV too high for each Sn atom, as our fit to measured intermetallics also finds, with a wide scatter. That changes its energy above the hull only where elemental Sn is a competing phase."], "structure": {"cell": {"a": 4.659, "c": 4.382}, "sites": [["Sc", "1a", 0, 0, 0], ["In", "1c", 0.5, 0.5, 0], ["Sn", "2e", 0, 0.5, 0.5]], "relaxed_in": "r²SCAN", "starting_structure": "a calculated one from the Alexandria database"}, "values": {"sites": {"Sn": {"isomer_shift_mm_per_s": 2.43, "quadrupole_splitting_mm_per_s": -1.33, "Vzz_1e21_V_per_m2": 15.8, "asymmetry": 0.31, "Vzz_axis": "at right angles to c"}}}, "ground_state": {"method": "r²SCAN", "program": "dft", "energy_above_hull_meV_per_atom": 83, "magnetic_order": "none"}, "notes_on_the_results": {"notes": ["By Löwdin's projections, Sn's valence shell holds 1.50 s and 2.65 p electrons, of which the p orbital along the axis of Vzz holds 0.73 electrons, and the two across it 0.96 each on average. These counts move charge from anions to cations, so they compare only between sites with like neighbours, and to about 0.03 electron. In our tests such counts followed large changes of a gradient, but not always those of about 10%. In a few test crystals an s electron was worth about +3.6 mm/s of shift, and a p electron −0.4."]}, "run_times": {"this_property": ["r²SCAN single point with electric field gradients (4 atoms, 10,404 k-points): 17 s on 16 vCPUs (Intel Xeon).", "r²SCAN single point with electric field gradients (4 atoms, 4,056 k-points): 32 s on 4 vCPUs (Intel Xeon).", "r²SCAN single point (4 atoms, 2,156 k-points): 40 s on 4 vCPUs (Intel Xeon).", "Together these used 9.3 vCPU-minutes."]}}